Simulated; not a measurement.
{"formula": "ZrTi2Ni3PdAs4", "space_group": "Pm", "property": "Bader charges", "method": {"name": "r²SCAN, with Bader's analysis of the density", "program": "our DFT code", "known_error": "In our tests on over 100 crystals, our DFT code's and VASP's mean charges of an element differed by 0.01 e in the median, and by about 0.3 e at most, in perchlorates, where our DFT code's match a calculation with all the electrons."}, "notes": ["Sites are numbered by element in the order of the structure's list, and are given only where an element's atoms differ by 0.05 e or more.", "A Bader charge is not an oxidation state: in a salt it's usually smaller, and in an alloy it also counts how the atoms share the space.", "Our own script averages the atoms' charges, and gives any maximum of the density on a bond between two like atoms of a non-metal or metalloid to those atoms.", "Electrons between the atoms, as in an electride, count as an atom's unless the density has a maximum there."], "values": {"mean_charges_e": {"Zr": 1.69, "Ti": 1.43, "Ni": -0.19, "Pd": -0.45, "As": -0.89}, "charges_of_unlike_sites_e": {"As1": -0.92, "As2": -1.04, "As3": -0.89, "As4": -0.68}, "mean_basin_volumes_Å3": {"Zr": 13.3, "Ti": 10.4, "Ni": 12.8, "Pd": 18.4, "As": 20.4}}, "structure": {"cell": {"a": 6.33, "b": 3.763, "c": 7.229, "beta": 89.84}, "sites": [["Zr", "1a", 0, 0, 0], ["Ti", "1b", 0.0678, 0.5, 0.6146], ["Ti", "1b", 0.5521, 0.5, 0.4987], ["Ni", "1a", 0.3766, 0, 0.7428], ["Ni", "1a", 0.9115, 0, 0.3691], ["Ni", "1b", 0.1585, 0.5, 0.2543], ["Pd", "1b", 0.6735, 0.5, 0.8788], ["As", "1a", 0.2869, 0, 0.4173], ["As", "1a", 0.7767, 0, 0.667], ["As", "1b", 0.2881, 0.5, 0.9297], ["As", "1b", 0.7691, 0.5, 0.2117]], "relaxed_in": "r²SCAN", "starting_structure": "a calculated one from the Open Quantum Materials Database"}, "ground_state": {"method": "r²SCAN", "program": "our DFT code", "energy_above_hull_meV_per_atom": 23, "magnetic_order": "none"}, "run_times": {"this_property": ["Our DFT code, r²SCAN single point with Bader charges (11 atoms, 512 k-points): 25 s on 16 vCPUs (AMD EPYC)."]}}